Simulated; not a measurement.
{"series": "infrared bands: recombinative desorption, as the reaction changes (crystal: Si; face: (001)-2×1; cover of the other sites: none; site: the two atoms of one dimer; site's atoms: Ge and Ge)", "what_changes": "the reaction", "about": "These values are gathered from the members' own records, and the series may have further members that aren't given here. A pair of members is compared in the methods that have both. The methods disagree on it if two put it in opposite orders, each by more than any stated margin, and it's otherwise too close to tell if one is within that margin. Signs are counted likewise. A percentage is null where the mean size is within the margin. Agreement between methods doesn't show that they're right.", "quantities": [{"quantity": "the harmonic wavenumber of the mean A–H stretch of AH, before the step, in cm⁻¹", "methods_and_checks": ["Plane-wave PAW DFT on slabs in VASP 6.6.1, with each method's force constants at its own minimum, for the atoms around the named group alone. In the quantity's name, M stands for an added group's central atom, A for one of the face's own atoms other than C, N, O or a chalcogen, and Hal for a halogen. A mean is over r²SCAN+rVV10's modes of that motion, by our code's assignment, whatever their phase or intensity, so neither it nor a highest mode need be where a member's band peaks. The other methods' modes are matched to those. Anharmonicity, which these values lack, lowers a stretch of H by about 4%, or more if it's hydrogen-bonded. Against 31 measured bands of groups on semiconductors, r²SCAN+rVV10's wavenumbers (with anharmonicity for stretches of H, and otherwise harmonic) are a median 0.6% off, or 12 cm⁻¹, with 12 too high. 30 are within 6%, and the worst is 7% off. Of 23 differences of 20 cm⁻¹ or more between like bands, 23 have the right sign, and their median error is 30%. That passed our marks, which were a median of 2.5%, nine in ten within 6%, four signs in five, and differences to 50%."], "members": [{"member": "Cl* + H* → HCl(g), at the two atoms of one dimer (Ge–Cl and Ge–H)", "note": "Here it's the mean Ge–H stretch of GeH on Ge and two Si.", "r²SCAN+rVV10": 2097.0, "rev-vdW-DF2": 1999.0, "PBEsol": 2029.0}, {"member": "H* + H* → H₂(g), at the two atoms of one dimer (Ge–H and Ge–H)", "note": "Here it's the mean Ge–H stretch of GeH on Ge and two Si.", "r²SCAN+rVV10": 2078.0, "rev-vdW-DF2": 1985.0, "PBEsol": 2014.0}], "agreement": {"margin": 10.0, "all methods": {"on_each_member's_sign": {"agree": 2, "disagree": 0}, "on_each_pair's_order": {"agree": 1, "disagree": 0}}, "rev-vdW-DF2 against r²SCAN+rVV10": {"on_each_member's_sign": {"agree": 2, "disagree": 0}, "on_each_pair's_order": {"agree": 1, "disagree": 0}, "mean_difference": -95.5, "mean_absolute_difference_as_percent_of_the_mean_size": 4.6, "mean_absolute_difference_in_changes_between_members_as_percent_of_their_mean_size": 26.3}, "PBEsol against r²SCAN+rVV10": {"on_each_member's_sign": {"agree": 2, "disagree": 0}, "on_each_pair's_order": {"agree": 1, "disagree": 0}, "mean_difference": -66.0, "mean_absolute_difference_as_percent_of_the_mean_size": 3.2, "mean_absolute_difference_in_changes_between_members_as_percent_of_their_mean_size": 21.1}}}]}